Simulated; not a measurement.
{"formula": "Fe2PdPt6", "space_group": "C2/m", "property": "magnetic ground state among collinear orders", "method": {"name": "r²SCAN", "program": "dft", "known_error": "On metals of V to Ni other than oxides and halides in our tests, it told rightly whether a magnet has a net moment or is an antiferromagnet in 82 of 96, made strong magnets' net moments 14% too large on average, and gave moments to 13 of 22 that have no magnetic order. Its competing phases and elements may have used any of our builds. Put on one zero, their energies agreed within 0.13 meV per atom in nine of ten, but about one magnetic run in fifty ended in another state."}, "notes": ["The moments are spins alone, and a site's is that within a sphere whose radius is about 0.4 of its atom's shortest bond.", "A label such as Pt1 counts that element's sites, in the structure's order.", "The values with spin–orbit coupling rest on a further run, with no atom moved and the spins started along c. All the others leave it out.", "Moments that are too large can reverse the polarisation's sign, as they do in iron.", "r²SCAN puts the magnetic metals Cr, Fe and Co too low in energy beside many of their compounds, so one that has been made can seem unstable, most of all where that element is among its competing phases.", "In our tests r²SCAN made most magnetic metals' net moments too large, a few by over half. A weak moment can be several times too large, and even a large one may not be real."], "caution": "Some of these results are doubtful; see the notes after them.", "values": {"magnetic_order": "ferromagnetic", "kind_of_order_is_decided_in_this_method": true, "net_moment_μB_per_formula_unit": 8.88, "magnetisation_T": 0.78, "site_moments_μB": {"Fe": 3.5, "Pd": 0.27, "Pt1": 0.32, "Pt2": 0.3, "Pt3": 0.33}, "spin_polarisation_at_fermi_level_percent": -30, "with_spin_orbit": {"sizes_of_spin_moments_μB": {"Fe": 3.48, "Pd": 0.25, "Pt": 0.29}, "net_spin_moment_μB_per_formula_unit": 8.67}, "without_it_on_the_same_k_points": {"sizes_of_spin_moments_μB": {"Fe": 3.5, "Pd": 0.28, "Pt": 0.33}, "net_spin_moment_μB_per_formula_unit": 8.94}, "list_of_orders": [{"order": "parallel spins", "energy_meV_per_magnetic_atom": 0}, {"order": "spins opposed in none of the Fe–Fe pairs at 3.90 Å, none at 4.72 Å and all at 4.78 Å", "energy_meV_per_magnetic_atom": 27}, {"order": "spins opposed in 1/3 of the Fe–Fe pairs at 3.90 Å, all at 4.72 Å and none at 4.78 Å", "energy_meV_per_magnetic_atom": 55}, {"order": "spins opposed in none of the Fe–Fe pairs at 3.90 Å, all at 4.72 Å and none at 4.78 Å", "energy_meV_per_magnetic_atom": 84}, {"order": "spins opposed in all of the Fe–Fe pairs at 3.90 Å, half at 4.72 Å and half at 4.78 Å", "energy_meV_per_magnetic_atom": 125}]}, "structure": {"cell": {"a": 8.677, "b": 3.904, "c": 8.236, "beta": 108.35}, "sites": [["Fe", "4i", 0.3309, 0, 0.7788], ["Pd", "2a", 0, 0, 0], ["Pt", "4i", 0.0037, 0, 0.6718], ["Pt", "4i", 0.3304, 0, 0.4459], ["Pt", "4i", 0.3331, 0, 0.1088]], "relaxed_in": "r²SCAN", "starting_structure": "a calculated one from the Alexandria database"}, "ground_state": {"method": "r²SCAN", "program": "dft", "energy_above_hull_meV_per_atom": 37}, "notes_on_the_results": {"notes": ["By their coarse meshes of k-points, the list's energies can be several meV off.", "The polarisation is averaged over about 0.1 eV, and is negative since it favours the minority spin.", "This is the lowest state found from 14 collinear starts. The list's distances and energies, per Fe, are from rougher runs with fewer k-points, on the structure relaxed from parallel spins. With the two compared states relaxed and with the full k-points, the best other state lies 28 meV per Fe higher. The list leaves out further states, from +85 up."]}}